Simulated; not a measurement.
{"formula": "RbURuO6", "space_group": "Imma", "property": "refractive index and optical absorption", "method": {"name": "r²SCAN by independent particles, moved to HSE06's gap, without excitons, local fields, phonons or spin–orbit coupling", "program": "dft", "known_error": "We have no test on magnets, and in our tests on 54 other crystals with direct gaps over 1.2 eV, it missed the refractive index measured below the gap by 3% on average."}, "notes": ["Spin–orbit coupling, which is left out, may change the gap and this spectrum.", "The onsets share the error of HSE06's gap. In our one test on a magnet of a 4d or 5d metal HSE06's gap was about 2 eV wider than the measured one, and in 44 magnetic insulators of 3d metals it missed by 0.7 eV on average.", "Coordinates of k are in the reciprocal axes of the conventional cell.", "The remaining notes are on the crystal's structure and ground state.", "The magnetic orders were compared without spin–orbit coupling, which is strong on Ru, and can change which is lowest.", "r²SCAN can choose the wrong magnetic order, or give one to a crystal that really has none."], "caution": "Some of these results are doubtful; see the notes after them.", "structure": {"cell": {"a": 7.229, "b": 7.818, "c": 10.518}, "sites": [["Rb", "4e", 0, 0.25, 0.5974], ["U", "4a", 0, 0, 0], ["Ru", "4c", 0.25, 0.25, 0.25], ["O", "4e", 0, 0.25, 0.2962], ["O", "4e", 0, 0.25, 0.9211], ["O", "16j", 0.2054, 0.0732, 0.1232]], "relaxed_in": "r²SCAN", "starting_structure": "a calculated one from the Alexandria database"}, "values": {"refractive_index_at_long_wavelengths": 2.45, "electronic_permittivity": 6.01, "refractive_index_at_589_nm": 2.91, "refractive_index_at_589_nm_by_polarisation": {"along a": 3.56, "along b": 2.52, "along c": 2.53}, "birefringence_at_long_wavelengths": 0.485, "birefringence_at_589_nm": 1.034, "abbe_number": null, "onset_of_direct_absorption_at_1_per_μm_eV": 2.42, "onset_above_band_gap_eV": 0.39, "onset_of_direct_absorption_at_10_per_μm_eV": 2.5, "direct_absorption_at_589_nm_per_μm": 0, "efficiency_of_an_ideal_solar_cell_0.5_μm_thick_by_direct_absorption_percent": 14.8}, "ground_state": {"method": "r²SCAN", "program": "dft", "energy_above_hull_meV_per_atom": 25, "magnetic_order": "antiferromagnetic"}, "notes_on_the_results": {"notes": ["Every transition is moved up by 1.20 eV, which makes the least direct gap 2.16 eV, as in HSE06. The band gap in HSE06 is 2.04 eV, and without phonons nothing is absorbed between the two.", "The transition across r²SCAN's least direct gap, at a point near k = (0.42, 0.38, 0.51), is forbidden or nearly so: its Kane energy 2|p|²/m is under 0.01 eV. No transition at that point up to 3.0 eV higher has a mean Kane energy of 1 eV.", "Some polarisation reaches 1 per μm at 2.17 eV, and at 2.43 eV all of them do, a spread of 0.27 eV. By axis, it is first reached at 2.43 eV along a, 2.17 eV along b and 2.42 eV along c. In between, the strongest absorption falls back to 1.2 per μm, at 2.43 eV.", "Up to 9 eV, the mean ε₂, smoothed by 0.1 eV, has peaks of 9.4 at 2.7 eV, 5.6 at 4.3 eV and 4.5 at 7.6 eV.", "The mean index rises by 1.4593 from 656 to 486 nm, for an Abbe number of 1.3, which doesn't count, since the crystal absorbs at or near those wavelengths.", "Sunlight (AM1.5G) offers 13.8 mA/cm² above the band gap of 2.04 eV, of which a film 500 nm thick on a mirror, with no reflection at its front, absorbs 9.3 by direct transitions. With only the radiative loss of a perfect absorber with that gap, a film's efficiency would be 14.8%. That is as uncertain as the absorption near the edge.", "The shift exceeds the gap that it corrects, so the strength of the absorption near the edge is uncertain. Where that absorption is strong, the index is uncertain too, even at long wavelengths. In a magnet one shift for all transitions is crude, and those within an ion's own shell, which colour many such crystals, are missing. With uranium, spin–orbit coupling could lower the edge by anything from almost nothing to about 1.2 eV, and no value from this spectrum is corrected for that. If p, d or f levels of uranium form a band edge, spin–orbit coupling mixes them, which can brighten a weak or forbidden transition, though not one that parity forbids, and can shrink the spread between polarisations. r²SCAN misplaces the f levels of uranium, so the transitions from or to them are unreliable.", "The remaining notes are on the crystal's structure and ground state.", "Without a U, the gap in r²SCAN of a compound with moments on an open d shell can be several times too narrow."]}, "run_times": {"this_property": ["HSE06 single point with band energies (18 atoms, 3×3×3 k-mesh, bands at 7 k-points, spin-polarised): 5.3 min on 16 vCPUs (Intel Xeon).", "r²SCAN single point with independent-particle optics, 2 runs (18 atoms, 5×5×5 k-mesh, spin-polarised): 46 s (1 k-point for the optics, 59 empty bands) and 12 min (95 empty bands, k·p interpolation between the k-points) on 16 vCPUs (Intel Xeon).", "Together these used 4.7 vCPU-hours."]}}